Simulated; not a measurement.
{"formula": "V2O5", "space_group": "C2/m", "property": "spin–orbit splittings at the band edges", "method": {"name": "r²SCAN with spin–orbit coupling", "program": "dft", "known_error": "In our tests on 11 semiconductors with no atom heavier than tellurium, r²SCAN's split-off energies were typically 5% under the measured ones (in Carrier and Wei, arXiv:cond-mat/0403409), while its gaps are usually too narrow, and its spin splittings have had only one test against measurement (Sakano et al., arXiv:1205.3005)."}, "notes": ["The bands, and so the gap, were made self-consistent with spin–orbit coupling, with no atom moved.", "The crystal has an inversion, which with time reversal keeps every level twofold, so no band's spins are split.", "Coordinates of k are in the reciprocal axes of the conventional cell.", "The remaining notes are on the crystal's structure and ground state.", "The gap in r²SCAN+rVV10 is typically 20 to 30% too narrow, by our tests."], "caution": "The crystal's structure or ground state is in some doubt; see the notes after the results.", "values": {"r²SCAN_gap_without_the_coupling_eV": 1.91, "r²SCAN_gap_with_the_coupling_eV": 1.91, "valence_top_at": "zone-boundary point k = (1, 0, −0.5)", "conduction_bottom_at": "zone-boundary point k = (1, 0, 0)", "valence_spin_splitting_meV": 0, "valence_spin_splitting_coefficient_α_eV_Å": 0, "conduction_spin_splitting_meV": 0, "conduction_spin_splitting_coefficient_α_eV_Å": 0}, "measured": ["Measured on V2O5 (Pmmn): band gap 2.23 eV.", "Measured on V2O5 (orthorhombic layered (Pmmn)): optical gap 2.3 eV (single crystal, 300 K, transmission EELS).", "Measured on V2O5 (phase not stated): optical gap 2.2 eV (undoped)."], "structure": {"cell": {"a": 11.509, "b": 3.539, "c": 4.241, "beta": 90.38}, "sites": [["V", "4i", 0.1483, 0, 0.1091], ["O", "2a", 0, 0, 0], ["O", "4i", 0.1467, 0, 0.481], ["O", "4i", 0.3186, 0, 0.9988]], "relaxed_in": "r²SCAN+rVV10", "starting_structure": "a calculated one from the Materials Project"}, "ground_state": {"method": "r²SCAN+rVV10", "program": "dft", "energy_above_hull_meV_per_atom": 15, "magnetic_order": "none"}, "notes_on_the_results": {"notes": ["Without the coupling, neither edge is a threefold level that lies clear of the other bands, so no split-off energy is given.", "The remaining notes are on the crystal's structure and ground state.", "The crystal's relaxation began in space group P-1 with 14 atoms in the primitive cell, and ended within 0.03 Å of the higher symmetry of space group C2/m.", "The crystal lies 15 meV per atom above another structure of this formula, one from our own calculations in space group P4/n."]}, "run_times": {"this_property": ["r²SCAN single point, 2 runs (7 atoms): 3 s (120 k-points) and 8 s (480 k-points) on 4 vCPUs (Intel Xeon).", "r²SCAN single point with band energies, 2 runs (7 atoms, 120 k-points): 3 s (bands at 18 k-points) and 6 s (bands at 165 k-points) on 4 vCPUs.", "r²SCAN+SOC single point with band energies (7 atoms, 120 k-points, with a search for the band edges): 39 s on 16 vCPUs (Intel Xeon).", "Together these used 12 vCPU-minutes."]}}